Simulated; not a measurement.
{"formula": "Ta2W", "space_group": "I4/mmm", "property": "relaxed structure and formation energy", "method": {"name": "r²SCAN", "program": "dft", "known_error": "On alloys and other crystals with few anions or none in our tests, it missed measured formation enthalpies by 0.05 eV per atom and volumes by 1.5% on average. Its competing phases and elements may have used one too. Put on one zero, their energies agreed within 0.13 meV per atom in nine of ten, but about one magnetic run in fifty ended in another state."}, "notes": ["A learned potential took the relaxation's first steps, and DFT finished it. No distortion of lower symmetry was looked for, except any that an order of spins or orbitals brings, so the crystal may be unstable against one.", "The values with spin–orbit coupling rest on a further run, with no atom moved. All the others leave it out.", "The hull is built from a list of measured and predicted phases of these elements, in the same method. Most of those were relaxed by a learned potential and then loosely by DFT, which in a few left the potential's cell as it was.", "In our tests the cohesive energies of 22 transition metals missed by 0.4 eV per atom on average, and a compound carries its elements' errors in proportion.", "The states at the Fermi level are averaged over about 0.1 eV.", "The formation energy is relative to bcc Ta and bcc W."], "values": {"formation_energy_eV_per_atom": -0.079, "energy_above_hull_meV_per_atom": 0, "cohesive_energy_eV_per_atom": 8.04, "band_gap_eV": 0.0, "states_at_fermi_level_per_eV_per_atom": 0.89, "unenhanced_sommerfeld_coefficient_mJ_per_K2_per_mol_of_atoms": 2.11, "density_g_per_cm3": 17.53, "volume_Å3_per_atom": 17.23, "magnetic_order": "none", "formation_energy_with_spin_orbit_eV_per_atom": -0.076, "band_gap_with_spin_orbit_eV": 0.0, "states_at_fermi_level_with_spin_orbit_per_eV_per_atom": 0.92, "dimensions_of_bonding": 3, "is_polar": false, "nearest_neighbours_Å": {"Ta–W": 2.78}, "neighbours": {"Ta": "5 W (4 at 2.78 and 1 at 3.34 Å) and 9 Ta (4 at 2.89, 1 at 3.15 and 4 at 3.24 Å)", "W": "10 Ta (8 at 2.78 and 2 at 3.34 Å) and 4 W at 3.24 Å"}, "lowest_mixture_of_other_formulas": [{"formula": "Ta3W", "space_group": "Immm", "share_of_atoms": 0.667, "formation_energy_eV_per_atom": -0.064, "structure_is_from": "Alexandria"}, {"formula": "TaW", "space_group": "Imma", "share_of_atoms": 0.333, "formation_energy_eV_per_atom": -0.107, "structure_is_from": "OQMD"}], "energy_above_that_mixture_meV_per_atom": -1}, "structure": {"cell": {"a": 3.243, "c": 9.828}, "sites": [["Ta", "4e", 0, 0, 0.3396], ["W", "2a", 0, 0, 0]], "relaxed_in": "r²SCAN", "before_relaxation": {"source": "a calculated one from the Alexandria database", "space_group": "I4/mmm", "cell": {"a": 3.26, "c": 9.852}, "sites": [["Ta", "4e", 0, 0, 0.339], ["W", "2a", 0, 0, 0]]}}, "notes_on_the_results": {"notes": ["Another structure of this formula, one from Alexandria in space group Cmcm, lies 1 meV per atom above the crystal, which counts as a tie, and has nearly the same volume.", "The relaxed crystal is itself among the listed phases, one from Alexandria.", "No lower state came from starting with parallel or opposed spins."]}, "run_times": {"relaxation_and_ground_state": ["The learned potential PET-MAD, first guess at the structure, which DFT may not use (3 atoms): 11 s on 4 vCPUs (AMD EPYC).", "r²SCAN single point, 15 runs: from 4 s (3 atoms, 200 k-points, spin-polarised) to 13 s (6 atoms, 400 k-points, spin-polarised, light settings) on 4 vCPUs (AMD EPYC), summing to 1.9 min.", "r²SCAN relaxation (3 atoms, 800 k-points, 5 steps): 7 s on 4 vCPUs (AMD EPYC).", "r²SCAN relaxation (3 atoms, 3,969 k-points, 6 steps): 8 s on 16 vCPUs (AMD EPYC).", "r²SCAN single point with band energies (3 atoms, 864 k-points, bands at 348 k-points): 9 s on 4 vCPUs (AMD EPYC).", "r²SCAN single point with density of states (3 atoms, 3,087 k-points): 8 s on 4 vCPUs (AMD EPYC).", "r²SCAN+SOC single point with density of states (3 atoms, 3,087 k-points): 9 s on 16 vCPUs (AMD EPYC).", "Together these used 15 vCPU-minutes."]}}